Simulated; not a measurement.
{"formula": "BeSiAs2", "space_group": "I-42d", "property": "point defect", "of": {"defect": "C on As's site"}, "method": {"name": "HSE06 supercell at one k-point, with the atoms held where r²SCAN left them after a search in PBEsol, and corrected for its size", "program": "VASP 6.6.1, with our DFT code for the band gap and the permittivities, and pydefect 0.10.1 for the correction", "known_error": "Only two deep acceptors' levels were checked, which were 0.06 and 0.13 eV deeper than measured."}, "notes": ["Charges from +1 to −1 were calculated, in a supercell of 48 atoms whose images lie 10.0 Å apart. There, at one mean-value k-point, away from Γ, VASP relaxed six defect structures with PBEsol, and then, with r²SCAN, the best at each charge that the defect held. A relaxation stops, often at its first step in the second functional, once it is predicted to gain under 4 meV more in the first or 8 meV in the second, and that gain is counted. One that runs out of steps may have up to 50 meV left. The size correction (after Kumagai and Oba) uses a static permittivity of 10.5 to 10.8 by axis.", "Only the nearest neighbours are listed, so longer bonds may be left out.", "A shallow level's depth isn't the hybrid's own, since the model takes its mass and permittivity from the study in r²SCAN.", "The remaining notes are on the crystal's structure and ground state.", "The gap in r²SCAN is typically 20 to 30% too narrow, by our tests."], "caution": "Some of these results are doubtful; see the notes after them.", "structure": {"cell": {"a": 5.334, "c": 10.646}, "sites": [["Be", "4a", 0, 0, 0], ["Si", "4b", 0, 0, 0.5], ["As", "8d", 0.2331, 0.25, 0.125]], "relaxed_in": "r²SCAN", "starting_structure": "a calculated one from the Materials Project"}, "values": {"host_band_gap_eV": 1.66, "stable_charges": [0, -1], "transition_levels": [{"charges": "0/-1", "above_valence_band_eV": 0.06, "below_conduction_band_eV": 1.6, "kind": "shallow acceptor"}]}, "ground_state": {"method": "r²SCAN", "program": "our DFT code", "energy_above_hull_meV_per_atom": 0, "magnetic_order": "none"}, "notes_on_the_results": {"notes": ["VASP then ran HSE06 on two of the defect's structures and on the perfect cell, with the atoms held. Those are the states that were stable in r²SCAN or might become so, and the hybrid hasn't tested any other charge. The valence-band top is the perfect cell's highest level, moved by r²SCAN's step from its k-point to the true top, and the gap of 1.7 eV is HSE06's by our DFT code.", "As the Fermi level rises through the gap, the defect's charge goes from 0 to −1. (0/−1) is shallow: no deeper state of its hole was found, and a hydrogen-like model with a calculated band mass of 0.47 free-electron masses binds it by roughly 0.057 eV. No positive state was found to be stable in the gap.", "Counting from the valence-band top, the study from r²SCAN's energies, in the same gap, has (0/−1) shallow, about 0.057 eV from the valence-band top by a hydrogen-like model.", "At a charge of −1, it has 2 Be at 1.87 Å and 2 Si at 1.89 Å, where As had 2 Be at 2.26 Å and 2 Si at 2.36 Å.", "In HSE06 some of the charge is in a band at a charge of 0, so that state is left out.", "These further numbers aren't settled. A state at a charge of 0 isn't counted, since some of the charge is in a band. If it is counted, then by HSE06's own states, at 0 and −1, (0/−1) lies 0.20 eV above the valence-band top. The energy of so spread a hole depends on the cell. At its one k-point, the perfect crystal's highest filled level lies 0.21 eV below the valence-band top, and the hole gains up to 0.14 eV by exchange with itself."]}, "run_times": {"this_property": ["Our DFT code, r²SCAN single point (8 atoms, 75 k-points): 7 s on 4 vCPUs (AMD EPYC).", "Our DFT code, HSE06 single point with band energies (8 atoms, 5×5×5 k-mesh, bands at 2 k-points): 38 s on 16 vCPUs (AMD EPYC).", "Our DFT code, r²SCAN single point with band energies (8 atoms, 147 k-points, bands at 4 k-points): 8 s on 4 vCPUs (AMD EPYC).", "Our DFT code, r²SCAN DFPT Γ-point phonons, permittivity and Born charges with their ground state (8 atoms, 147 k-points, further k-points of its own for the field's response): 25 s on 16 vCPUs (AMD EPYC).", "pydefect, finite-size charge corrections, 6 runs: 2 to 3 s each on 4 vCPUs (Intel Xeon), summing to 13 s.", "Its runs, timed or not, include those on the perfect crystal, and the semilocal search for the defect's structures."]}}